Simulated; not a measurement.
{"molecule": "LuI2", "what": "The cross section and rate for the ionisation of lutetium diiodide by electrons, with its polarisability, in the gas", "formula": "I2Lu", "about": "Each species is calculated as one molecule in vacuum, in its lowest form found. Molecules are chosen to fill series, and some have never been made.", "series": ["The ions of MI2, in the gas", "The ions of LuX2, in the gas", "The ions of LuIₙ, in the gas"], "method": {"structure": "The lowest form found of the neutral, a doublet, from starts that the learned potential OrbMol-v2 proposed. It was relaxed in ωB97X-D3(BJ), in PySCF.", "cross_section": "The binary-encounter-Bethe (BEB) model of Kim and Rudd (Phys. Rev. A 50, 3954), a formula with no fitted constant, on the binding and kinetic energies of Hartree–Fock orbitals from PySCF 2.15.1. Those are in def2-TZVP. The level with the largest share (99%) of the orbital that ωB97X-D3(BJ)'s ion lacks is moved to ωB97M-V's vertical ionisation energy, as is any that lies above that, and the others keep Hartree–Fock's energies, which are often too deep. The rates depend strongly on those levels, so they're rougher than the peak. It's the total over all the ions that a collision gives, but leaves out excitation followed by autoionisation. Orbitals of like energies are listed together. Atoms beyond Ne have that basis uncontracted, and SBKJC core potentials, after Huo and Kim (Chem. Phys. Lett. 319, 576). Ionisation from those cores is left out. Lu has def2's core potential.", "on_G₀W₀'s_levels": "The same sum, on ωB97X-D3(BJ)'s orbitals in that basis, with their binding energies from PySCF's G₀W₀ (density-fitted, by analytic continuation), and with no level moved. Each estimates a band of the photoelectron spectrum, without spin–orbit coupling, though beyond about 20 eV a real band often breaks up into satellites. Levels that DFT puts deeper than 40 eV only keep DFT's energies, and are marked so. A level's make-up is Löwdin's, in the free atoms' orbitals. Each spin has levels of its own, which only roughly stand for the ion's multiplets.", "dipole_and_polarisability": "ωB97M-V without its VV10 term, in PySCF, with all electrons in x2c-TZVPPall and diffuse functions. The polarisability is the electronic part alone, from the dipole in small static fields."}, "checks_against_measurements": ["On 1 measured peak cross section of a transition metal's compound, BEB on Hartree–Fock's levels is off by 0.30 Å² (2.0%), but that is too few to judge. BEB on G₀W₀'s levels is off by 9.7%.", "The rates, and the cross sections away from the peak, aren't checked.", "On 23 measured first photoelectron bands of transition metals' compounds (mostly closed shells), G₀W₀ is off by a mean of 0.25 eV (2.6%) and at most 0.7 eV, which passes the limit of 5% that was set beforehand. Their deeper levels aren't checked.", "On 16 measured polarisabilities (of hydrides, halides, three metallocenes and OsO4), ωB97M-V is off by a mean of 0.31 Å³ (3.6%), which passes the limit of 6% that was set beforehand, as do its trends. It had no case like this one, so this counts as unchecked."], "vertical_ionisation_energy_eV": {"ωB97M-V": 6.88, "PBE0-D3(BJ)": 6.89, "r²SCAN-D4": 6.87, "B2GP-PLYP-D3(BJ)": 6.84, "CCSD(T)": 6.78}, "Hartree–Fock_orbitals_[binding_eV,kinetic_eV,electrons]": [[7.3, 28.5, 1, "moved to the ionisation energy"], [10.3, 13.7, 7], [10.5, 13.6, 1], [10.8, 19.8, 2], [12.0, 18.1, 2], [23.8, 21.8, 4], [25.7, 848.9, 14], [40.5, 99.7, 6], [76.1, 103.9, 2], [182.5, 688.7, 10], [370.0, 289.8, 6], [555.3, 230.6, 2]], "BEB_cross_section_Å²": {"8 eV": 0.197, "10 eV": 0.539, "12 eV": 2.23, "15 eV": 5.36, "20 eV": 9.08, "30 eV": 12.8, "50 eV": 14.8, "70 eV": 14.6, "100 eV": 13.4, "200 eV": 10.1, "500 eV": 5.89, "1000 eV": 3.68}, "its_peak": {"eV": 55, "Å²": 14.8}, "BEB_rate_coefficient_for_Maxwellian_electrons_m³_per_s": {"kT = 2 eV": {"value": 1.2e-15, "with_the_methods'_highest_and_lowest_ionisation_energies": [1.2e-15, 1.2e-15]}, "kT = 3 eV": {"value": 7.2e-15, "with_the_methods'_highest_and_lowest_ionisation_energies": [7.2e-15, 7.3e-15]}, "kT = 5 eV": {"value": 3.6e-14, "with_the_methods'_highest_and_lowest_ionisation_energies": [3.6e-14, 3.6e-14]}, "kT = 10 eV": {"value": 1.4e-13, "with_the_methods'_highest_and_lowest_ionisation_energies": [1.4e-13, 1.4e-13]}}, "on_G₀W₀'s_levels": {"G₀W₀_levels_[binding_eV,kinetic_eV,electrons,make-up]": [[7.2, 35.4, 1, "52% Lu 6s, 37% Lu 5d"], [10.0, 14.5, 5, "93% I 5p"], [10.0, 15.8, 3, "91% I 5p"], [10.4, 21.3, 2, "87% I 5p"], [11.4, 20.0, 2, "77% I 5p"], [17.2, 851.5, 10, "100% Lu 4f"], [17.5, 853.3, 4, "100% Lu 4f"], [20.4, 14.4, 2, "96% I 5s"], [20.6, 12.5, 2, "83% I 5s"], [37.1, 101.8, 4, "99% Lu 5p"], [37.5, 102.0, 2, "100% Lu 5p"], [68.7, 107.7, 2, "99% Lu 5s", "DFT's"], [158.4, 696.6, 10, "100% Lu 4d", "DFT's"], [335.1, 287.2, 6, "100% Lu 4p", "DFT's"], [515.0, 231.0, 2, "100% Lu 4s", "DFT's"]], "BEB_cross_section_Å²": {"8 eV": 0.109, "10 eV": 0.42, "12 eV": 2.54, "15 eV": 5.74, "20 eV": 9.52, "30 eV": 13.7, "50 eV": 15.9, "70 eV": 15.7, "100 eV": 14.5, "200 eV": 11.0, "500 eV": 6.58, "1000 eV": 4.18}, "its_peak": {"eV": 56, "Å²": 16.0}, "BEB_rate_coefficient_for_Maxwellian_electrons_m³_per_s": {"kT = 2 eV": 1.2e-15, "kT = 3 eV": 7.5e-15, "kT = 5 eV": 3.8e-14, "kT = 10 eV": 1.5e-13}, "agreement": "Its first level, at 7.19 eV, is 4% above ωB97M-V's vertical ionisation energy without its spin–orbit shift. Its peak is 8% above that on Hartree–Fock's levels, and its rate at kT = 3 eV is 5% above theirs."}, "in_ωB97M-V": {"dipole_moment_D": 1.82, "mean_polarisability_Å³": 19.8}, "atoms_in_ωB97X-D3(BJ)_Å": "Lu 0.000 0.000 0.000; I -2.526 -0.249 0.969; I 1.812 -1.264 -1.581", "run_times": ["ωB97X-D3(BJ) relaxations of a neutral species, with its vibrations, and its single points in four functionals and with spin–orbit coupling, and its ions at that structure, its Hartree–Fock orbitals and its dipole in small fields, in PySCF (3 atoms): 802 s on 8 vCPUs (AMD EPYC).", "ωB97X-D3(BJ) single points of a neutral and its cation, with the neutral's Hartree–Fock orbitals and G0W0 levels, in PySCF (3 atoms): 185 s on 4 vCPUs (AMD EPYC)."]}